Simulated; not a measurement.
{"formula": "La3PN5", "space_group": "I4/mcm", "property": "plasma frequency and Fermi velocity", "method": {"name": "r²SCAN", "program": "The DFT code and BoltzTraP2 26.3.1", "known_error": "In our tests on 28 metals, its plasma frequencies missed the measured ones by 13% in the median and were mostly too high, most of all in the magnets Fe and FeSn, at 1.7 and 2.6 times the measured."}, "notes": ["BoltzTraP2 interpolated the bands from 520 irreducible k-points. The sums over the Fermi surface are at 300 K, without spin–orbit coupling. The plasma frequency is Drude's, unscreened. All electrons are taken to have one mean free path λ, which isn't calculated. Correlations that make electrons heavier are left out.", "These are the figures of the magnetic order that is given, and can change much with that order.", "The remaining notes are on the crystal's structure and ground state.", "r²SCAN can give a metal moments that are too large, or that the real one lacks, and can choose the wrong order."], "values": {"plasma_frequency_eV": 2.01, "rms_fermi_velocity_1e5_m_per_s": 2.61, "resistivity_times_mean_free_path_1e-16_ohm_m2": 35.2, "lowest_plasma_frequency_eV": 1.58, "highest_plasma_frequency_eV": 2.19, "resistivity_times_mean_free_path_along_best_axis_1e-16_ohm_m2": 32.4, "resistivity_times_mean_free_path_along_worst_axis_1e-16_ohm_m2": 42.8, "spin_polarisation_of_current_percent": -94}, "structure": {"cell": {"a": 6.878, "c": 10.992}, "sites": [["La", "4a", 0, 0, 0.25], ["La", "8h", 0.1819, 0.6819, 0], ["P", "4b", 0, 0.5, 0.25], ["N", "4c", 0, 0, 0], ["N", "16l", 0.1324, 0.6324, 0.3434]], "relaxed_in": "r²SCAN", "starting_structure": "a calculated one from the Open Quantum Materials Database"}, "ground_state": {"method": "r²SCAN", "program": "dft", "energy_above_hull_meV_per_atom": 0, "magnetic_order": "ferromagnetic"}, "notes_on_the_results": {"notes": ["The plasma frequency is 2.19 eV in the ab plane and 1.58 along c, with a root mean square of 2.01.", "The resistivity times λ is 32.4 × 10⁻¹⁶ Ω m² in the ab plane and 42.8 along c, with a harmonic mean of 35.2.", "The mean plasma frequency is 0.36 eV for the majority spin and 1.98 eV for the minority spin, which add in squares. In these sums the two spins have 0.03 and 0.30 states per eV and atom, with root-mean-square velocities of 1.62 and 2.68 × 10⁵ m/s. With one relaxation time, the current's spin polarisation is 94%, in favour of the minority spin."]}, "run_times": {"this_property": ["r²SCAN single point with band energies, 7 runs (18 atoms, 400 k-points, spin-polarised): from 29 s (bands at 40 k-points) to 78 s (bands at 320 k-points) on 16 vCPUs (AMD EPYC), summing to 6.4 min.", "BoltzTraP2, band interpolation and Boltzmann transport, 4 runs (18 atoms): from 3 s (10 bands, 40 irreducible k-points) to 5 s (11 bands, 520 irreducible k-points) on 4 vCPUs (AMD EPYC), summing to 15 s.", "Together these used 1.7 vCPU-hours."]}}